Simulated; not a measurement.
{"formula": "CuZrTiSe4", "space_group": "Imma", "property": "electric field gradients and quadrupole couplings", "method": {"name": "r²SCAN", "program": "dft", "known_error": "In our tests on 74 crystals, none a known magnet or with a U, 83 quadrupole couplings lay typically 10% from the measured ones, but small ones can be far off, and in four salts with nearly degenerate d orbitals Fe's Mössbauer splittings were mostly 1.6 to 3 times too large."}, "notes": ["The gradients are for atoms at rest. Vzz is the tensor's principal value of largest size. A coupling is the size of eQVzz/h, for the isotope's tabulated quadrupole moment Q (Stone, IAEA, INDC(NDS)-0833, 2021). A site's number counts its element's sites in the structure's order.", "The gradients are those of the magnetic state, whose order, uneven filling of the orbitals or slight distortion can give a site a gradient or an asymmetry that the structure's symmetry forbids. Where it makes a site's atoms differ, the largest is given. An NQR line leaves out the hyperfine field of that order, which would split it.", "The remaining notes are on the crystal's structure and ground state.", "Without a U, r²SCAN can turn an insulating sulfide or selenide with moments into a metal, as r²SCAN did GaV₄S₈ in our tests, though most such metals had no gap in HSE06 either.", "r²SCAN can give a metal moments that are too large, or that the real one lacks, and can choose the wrong order."], "caution": "Some of these results are doubtful; see the notes after them.", "values": {"sites": {"Cu": {"Vzz_1e21_V_per_m2": -1.11, "asymmetry": 0.81, "Vzz_axis": "along b", "isotope": "63Cu", "quadrupole_coupling_size_MHz": 5.88, "highest_NQR_line_MHz": 3.25}, "Zr": {"Vzz_1e21_V_per_m2": 1.96, "asymmetry": 0.31, "isotope": "91Zr", "quadrupole_coupling_size_MHz": 8.36, "highest_NQR_line_MHz": 2.46}, "Ti": {"Vzz_1e21_V_per_m2": 1.81, "asymmetry": 0.72, "isotope": "49Ti", "quadrupole_coupling_size_MHz": 10.8, "highest_NQR_line_MHz": 2.19}, "Se1": {"Vzz_1e21_V_per_m2": -3.36, "asymmetry": 0.97}, "Se2": {"Vzz_1e21_V_per_m2": 4.11, "asymmetry": 0.6}}}, "structure": {"cell": {"a": 7.563, "b": 7.647, "c": 10.735}, "sites": [["Cu", "4e", 0, 0.25, 0.6301], ["Zr", "4a", 0, 0, 0], ["Ti", "4c", 0.25, 0.25, 0.25], ["Se", "8h", 0, 0.0125, 0.2507], ["Se", "8i", 0.25, 0.25, 0.4941]], "relaxed_in": "r²SCAN", "starting_structure": "a calculated one from the Alexandria database"}, "ground_state": {"method": "r²SCAN", "program": "dft", "energy_above_hull_meV_per_atom": 30, "magnetic_order": "ferromagnetic"}, "notes_on_the_results": {"notes": ["By Löwdin's projections, Cu's d orbitals hold 9.78 electrons, and dxy + dx²−y² − (dxz + dyz)/2 − dz² is 0.00, with z along the axis of Vzz. These counts move charge from anions to cations, so they compare only between sites with like neighbours, and to about 0.03 electron. A positive imbalance makes Vzz more positive, but uneven p orbitals, which aren't counted, often outweigh it.", "At Zr, Ti, Se1 and Se2, a coarser mesh of k-points may change the gradient by up to a quarter, or by 0.04 × 10²¹ V/m² where it is small.", "Where the asymmetry is near 1, Vzz's sign and axis say little."]}, "run_times": {"this_property": ["r²SCAN single point with electric field gradients, 2 runs (14 atoms, spin-polarised): 46 s (300 k-points) and 81 s (576 k-points) on 16 vCPUs (AMD EPYC).", "r²SCAN single point (14 atoms, 320 k-points, spin-polarised): 58 s on 16 vCPUs (AMD EPYC).", "Together these used 49 vCPU-minutes."]}}